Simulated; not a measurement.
{"formula": "BaLaCuTeS2", "space_group": "Cmcm", "property": "Seebeck coefficient against doping and temperature", "of": {"carriers": "holes"}, "method": {"name": "Boltzmann equation at a constant relaxation time, on HSE06's bands with spin–orbit coupling, as our own script fitted them to its levels and r²SCAN's", "program": "The DFT code and BoltzTraP2 26.3.1", "known_error": "In our only tests with gaps over 1 eV in r²SCAN, on three oxides and TiCoSb, whose gaps reach 2.2 eV, it fell short of all 14 measured coefficients, typically by a third. Our checks add no k-points between the lines that a note describes, so a value can occasionally be off by several times what they show, above all where many bands cross near an edge, as in a supercell."}, "notes": ["Each mass is that of one parabolic band with as many holes and the same conductivity or Seebeck coefficient.", "While one sign of carrier conducts, the coefficient depends on how the relaxation time changes with energy, and not on its length. The second set of values has scattering in proportion to the density of states, which in doped crystals missed measurements by more, nearly always falling short, and sometimes had the wrong sign.", "The highest power factor is sought among the dopings of 10¹⁷ to 10²¹ per cm³ that give the coefficient the carriers' own sign, and leave the Fermi level within 0.5 eV of the gap.", "Doping only moves the Fermi level in the static crystal's bands, which is crude at 10²¹ per cm³. Phonon drag and polarons are left out, and whether the crystal can be so doped or so heated isn't calculated.", "The remaining notes are on the crystal's structure and ground state.", "r²SCAN+rVV10 puts Cu's and Ag's filled d levels too high, so such a compound's gap is typically 0.6 to 1.1 eV too narrow, and can close."], "caution": "Some of these results are doubtful; see the notes after them.", "values": {"net_doping_per_cm3": [1e+18, 1e+19, 1e+20, 1e+21], "seebeck_coefficient_microvolt_per_K": {"300 K": [506, 311, 138, 22], "600 K": [592, 395, 202, 49], "900 K": [638, 440, 245, 79]}, "seebeck_coefficient_with_scattering_by_density_of_states_microvolt_per_K": {"300 K": [436, 244, 98, 0], "600 K": [542, 346, 163, 7], "900 K": [592, 394, 201, 26]}, "seebeck_coefficient_by_axis_microvolt_per_K": {"a": {"300 K": [508, 314, 140, 23], "600 K": [596, 399, 207, 51], "900 K": [642, 444, 248, 79]}, "b": {"300 K": [434, 238, null, null], "600 K": [null, null, null, null], "900 K": [null, null, null, null]}, "c": {"300 K": [505, 310, 133, 11], "600 K": [581, 383, 189, 41], "900 K": [624, 425, 230, 80]}}, "conductivity_over_relaxation_time_1e18_per_ohm_m_s": {"300 K": [0.047, 0.47, 4.3, 27], "600 K": [0.041, 0.41, 3.9, 26], "900 K": [0.036, 0.35, 3.4, 24]}, "conductivity_over_relaxation_time_by_axis_1e18_per_ohm_m_s": {"a": {"300 K": [0.11, 1.1, 10, 72], "600 K": [0.098, 0.98, 9.4, 68], "900 K": [0.087, 0.87, 8.4, 62]}, "b": {"300 K": [0.0038, 0.036, null, null], "600 K": [null, null, null, null], "900 K": [null, null, null, null]}, "c": {"300 K": [0.028, 0.28, 2.6, 10], "600 K": [0.023, 0.23, 2.1, 11], "900 K": [0.019, 0.19, 1.8, 10]}}, "undoped_seebeck_coefficient_microvolt_per_K": {"900 K": -71}, "undoped_seebeck_coefficient_with_scattering_by_density_of_states_microvolt_per_K": {"900 K": -409}, "undoped_seebeck_coefficient_by_axis_microvolt_per_K": {"a": {"900 K": 115}, "b": {"900 K": -960}, "c": {"900 K": -270}}, "undoped_conductivity_over_relaxation_time_1e18_per_ohm_m_s": {"900 K": 0.00031}, "undoped_conductivity_over_relaxation_time_by_axis_1e18_per_ohm_m_s": {"a": {"900 K": 0.00064}, "b": {"900 K": 8.9e-05}, "c": {"900 K": 0.0002}}, "undoped_carriers_of_each_sign_per_cm3": {"900 K": 4000000000000000.0}, "fermi_level_below_the_valence_band_top_eV": {"300 K": [-0.08, -0.02, 0.06, 0.3], "600 K": [-0.23, -0.11, 0.03, 0.28], "900 K": [-0.4, -0.22, -0.03, 0.26]}, "conductivity_mass_in_electron_masses": {"300 K": [0.6, 0.6, 0.65, 1.0], "600 K": [0.69, 0.69, 0.72, 1.1], "900 K": [0.79, 0.79, 0.82, 1.2]}, "seebeck_mass_in_electron_masses": {"300 K": [1.1, 1.1, 1.2, 0.72], "600 K": [1.1, 1.1, 1.1, 0.83], "900 K": [1.0, 1.0, 1.0, 0.92]}, "highest_power_factor_over_relaxation_time_1e10_W_per_m_K2_s": {"300 K": 8.2, "600 K": 17, "900 K": 23}, "doping_at_that_power_factor_per_cm3": {"300 K": 9e+19, "600 K": 2e+20, "900 K": 2e+20}, "seebeck_coefficient_at_that_power_factor_microvolt_per_K": {"300 K": 145, "600 K": 169, "900 K": 173}, "gap_of_these_bands_eV": 1.6}, "structure": {"cell": {"a": 4.226, "b": 14.329, "c": 11.583}, "sites": [["Ba", "4c", 0, 0.2204, 0.25], ["La", "4a", 0, 0, 0], ["Cu", "4c", 0, 0.5228, 0.25], ["Te", "4c", 0, 0.9098, 0.25], ["S", "8f", 0, 0.3813, 0.587]], "relaxed_in": "r²SCAN+rVV10", "starting_structure": "a calculated one from the Open Quantum Materials Database"}, "ground_state": {"method": "r²SCAN+rVV10", "program": "dft", "energy_above_hull_meV_per_atom": 66, "magnetic_order": "none"}, "notes_on_the_results": {"notes": ["The bands are r²SCAN's, corrected by a fit to HSE06's own levels at 36 k-points. Near the edges the fit misses a point that is left out of it by about 2 meV, on average.", "The bands have a gap of 1.60 eV, against a gap of 1.18 eV in r²SCAN with spin–orbit coupling. HSE06 places f bands only roughly, so these results would be unreliable if the narrow f bands of La lay near a band edge, which this calculation doesn't tell.", "Within 0.3 eV of their top, the valence bands have maxima at Γ (one valley).", "The sums count the calculated bands' states within 1.2 eV of the band edges, with BoltzTraP2's limit on the Fermi function's argument (fd._FD_XMAX) set to 60. For the second set, our script finds the mean squared velocity at each energy in bins of 0.005 meV, on up to eight randomly shifted k-meshes.", "BoltzTraP2 interpolated the bands from 503 k-points that symmetry leaves distinct, and misses further points near the edges by about 1 meV. The crystal's lattice planes lie up to 11.6 Å apart, so each k-point near a band edge was put on a line of 16 across the zone, at right angles to those planes. As a check, the sums were repeated with lines of half as many, and with a Fourier series that is smoother from one line to the next, each time with other random shifts. That changes the given tables of Seebeck coefficients and conductivities by 4% or less, with a coefficient's size taken as at least 86 μV/K and at most 500. Any that it changes by over 5%, or doesn't give, is null, as is an axis's coefficient wherever its conductivity is. So is any mass or power factor that rests on one, or itself changes by over 10%, or whose best doping isn't settled. The values along an axis are null wherever it conducts under 2% as well as the best, since the fit's errors of a few meV can exceed the bands' own dispersion along it.", "The undoped values hang on the gap, and the coefficient above all on the assumption that electrons and holes have the same relaxation time. At 900 K they hold only for a perfect crystal, since a real one's defects can outnumber so few carriers. At 300 and 600 K so few carriers cross the gap that they aren't given.", "The values without an axis are for grains of all orientations side by side. It can conduct under 5% as well along b as it does at best, so the coefficient there is of little use."]}, "run_times": {"this_property": ["r²SCAN single point, 2 runs (12 atoms): 12 s (24 k-points) and 21 s (108 k-points) on 4 vCPUs (AMD EPYC).", "r²SCAN single point with band energies (12 atoms, 24 k-points, bands at 57 k-points): 13 s on 16 vCPUs (AMD EPYC).", "r²SCAN single point with band energies (12 atoms, 24 k-points, bands at 8 k-points): 15 s on 4 vCPUs (AMD EPYC).", "r²SCAN+SOC single point with band energies, 6 runs (12 atoms, 24 k-points): from 13 s (bands at 6 k-points) to 78 s (bands at 68 k-points) on 16 vCPUs (Intel Xeon), summing to 3.6 min.", "Gaussian-process model of a hybrid's correction to the bands, 3 runs: 1 to 2 s each on 4 vCPUs (Intel Xeon), summing to 4 s.", "HSE06+SOC single point with band energies, 2 runs (12 atoms, 12 k-points, light settings): 4.8 min (bands at 12 k-points) and 5.7 min (bands at 18 k-points) on 16 vCPUs (Intel Xeon).", "r²SCAN+SOC single point with band energies, 4 runs (12 atoms, 24 k-points): from 67 s (bands at 84 k-points) to 1.9 min (bands at 85 k-points) on 16 vCPUs (Intel Xeon), summing to 6.8 min.", "BoltzTraP2, band interpolation and Boltzmann transport, 3 runs (12 atoms, 9 bands): from 23 s (503 irreducible k-points) to 26 s (266 irreducible k-points) on 4 vCPUs (AMD EPYC), summing to 75 s.", "BoltzTraP2, band interpolation and search for valleys (12 atoms, 9 bands, 170 irreducible k-points): 6 s on 4 vCPUs (AMD EPYC).", "Together these used 5.8 vCPU-hours."]}}